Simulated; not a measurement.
{"formula": "Cd2GeSiP4", "space_group": "I-4", "property": "Raman spectrum", "method": {"name": "harmonic modes at Γ, from force constants, Born charges and Raman tensors by perturbation theory in r²SCAN, with Placzek's formula for a powder's areas at 532 nm and 300 K, off resonance", "program": "The DFT code, with our own scripts for the modes, their symmetries and their areas", "known_error": "In our tests on 40 insulators, half of 110 measured Raman lines were met within 1.4%, and nine in ten within 7%; the line of largest area was the one that is measured strongest in 8 of 10 crystals (whose spectra we took from memory), and no efficiency was set against a measured one."}, "notes": ["Strongest means of largest area. Widths aren't calculated, and a narrow line may stand taller.", "Only a few kinds of bond are examined in naming a mode's motion, so it may also stretch others.", "The remaining notes are on the crystal's structure and ground state.", "The gap in r²SCAN is typically 20 to 30% too narrow, by our tests."], "caution": "Some of these results are doubtful; see the notes after them.", "values": {"lines_allowed_by_symmetry": 15, "strongest_line_cm-1": 316, "strongest_line_percent_of_area": 21, "strongest_line_efficiency_1e-9_per_cm_per_sr": 870, "total_efficiency_1e-9_per_cm_per_sr": 4200, "lines": [{"frequency_cm-1": 67, "symmetry": "E", "area_percent_of_strongest": 17, "kinetic_energy_and_motion": "Cd 81%"}, {"frequency_cm-1": 86, "symmetry": "B", "area_percent_of_strongest": 32, "kinetic_energy_and_motion": "Cd 85%"}, {"frequency_cm-1": 98, "symmetry": "B", "area_percent_of_strongest": 29, "kinetic_energy_and_motion": "Cd 47%, Ge 25%, P 16%"}, {"frequency_cm-1": 132, "symmetry": "E", "area_percent_of_strongest": 57, "kinetic_energy_and_motion": "Ge 37%, Cd 36%, P 19%"}, {"frequency_cm-1": 215, "symmetry": "E", "area_percent_of_strongest": 20, "kinetic_energy_and_motion": "P 36%, Si 26%, Ge 20%"}, {"frequency_cm-1": 261, "symmetry": "B", "area_percent_of_strongest": 14, "kinetic_energy_and_motion": "P 42%, Ge 34%"}, {"frequency_cm-1": 281, "symmetry": "E", "area_percent_of_strongest": 21, "kinetic_energy_and_motion": "P 86%"}, {"frequency_cm-1": 296, "symmetry": "A", "area_percent_of_strongest": 11, "kinetic_energy_and_motion": "P 100%"}, {"frequency_cm-1": 301, "symmetry": "B", "area_percent_of_strongest": 20, "kinetic_energy_and_motion": "P 76%, Si 16%"}, {"frequency_cm-1": 316, "symmetry": "A", "area_percent_of_strongest": 100, "kinetic_energy_and_motion": "P 100%"}, {"frequency_cm-1": 359, "symmetry": "E", "area_percent_of_strongest": 31, "kinetic_energy_and_motion": "P 74%, Ge 23%; stretches Ge–P"}, {"frequency_cm-1": 367, "symmetry": "A", "area_percent_of_strongest": 98, "kinetic_energy_and_motion": "P 100%"}, {"frequency_cm-1": 372, "symmetry": "B", "area_percent_of_strongest": 9, "kinetic_energy_and_motion": "P 84%; stretches Ge–P"}, {"frequency_cm-1": 461, "symmetry": "B", "area_percent_of_strongest": 6, "kinetic_energy_and_motion": "Si 51%, P 49%; stretches Si–P"}, {"frequency_cm-1": 463, "symmetry": "E", "area_percent_of_strongest": 20, "kinetic_energy_and_motion": "Si 56%, P 43%; stretches Si–P"}], "optical_modes_by_where_symmetry_allows_them": {"Raman": "3A", "Raman and infrared": "6B + 6E"}, "mean_electronic_permittivity": 10.2}, "structure": {"cell": {"a": 5.728, "c": 10.65}, "sites": [["Cd", "2a", 0, 0, 0], ["Cd", "2c", 0, 0.5, 0.25], ["Ge", "2b", 0, 0, 0.5], ["Si", "2d", 0, 0.5, 0.75], ["P", "8g", 0.2101, 0.2561, 0.628]], "relaxed_in": "r²SCAN", "starting_structure": "a calculated one from the Open Quantum Materials Database"}, "ground_state": {"method": "r²SCAN", "program": "dft", "energy_above_hull_meV_per_atom": 0, "magnetic_order": "none"}, "notes_on_the_results": {"notes": ["The line at 367 cm⁻¹ is 98% as strong as the strongest, so a small error could make them change places.", "In the vibration at 316 cm⁻¹, with the largest move of an atom taken as 0.1 Å, the first-order changes of length include +0.03 Å for Si–P (2.26 Å long), +0.07 Å for Ge–P (2.34 Å long) and −0.07 to −0.05 Å for Cd–P (2.56 to 2.57 Å long).", "For the three strongest lines, the sites with at least 15% of the kinetic energy are: P (100%) in the A line at 316 cm⁻¹; P (100%) in the A line at 367 cm⁻¹; Ge (37%), Cd1 (25%) and P (19%) in the E line at 132 cm⁻¹. An element's sites are numbered in the structure's order.", "With a least direct gap of only 1.69 eV in r²SCAN, the Raman strengths are rough, and in our test a gap of 1.2 eV gave ZnO the wrong strongest line. They grow fast as a gap narrows, so any error in the gap shows in them, and a laser of 2.33 eV that is near the real gap, or above it, gives other strengths, by resonance.", "Polar modes are given at their transverse frequencies, with only the Raman area that is scattered within about 15 cm⁻¹ of those. Their longitudinal and oblique waves scatter at other frequencies, up to 480 cm⁻¹, and are left out of the lines, the total and the shares.", "A separate calculation of its harmonic spectrum, by frozen waves, found no imaginary mode at its own wavevectors."]}, "run_times": {"this_property": ["r²SCAN DFPT Γ-point phonons, permittivity and Born charges with their ground state (8 atoms, 5×5×5 k-mesh, further k-points of its own for the field's response): 30 s on 16 vCPUs (AMD EPYC).", "r²SCAN DFPT Raman tensors and χ⁽²⁾ with their ground state (8 atoms, 4×4×4 k-mesh, 7×7×7 k-mesh for the density and further k-points of its own for the field's response): 3.2 min on 16 vCPUs (AMD EPYC).", "Together these used 59 vCPU-minutes."]}}